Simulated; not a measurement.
{"material": "amorphous SiO₂/largely crystalline HfO₂ with an oxide layer of 75% Tl and 25% Lu", "family": "dipole layers between amorphous silica and largely crystalline hafnia", "design": {"dopant": "Tl", "codopant": "Lu", "share": 25}, "added_cations_1e14_per_cm2": {"Lu": 1.81, "Tl": 5.44}, "method": "Learned potentials made this structure. NEP89 quenched the two films, and PET-MAD relaxed them, and then, with every mass set to 25 u, melted the middle of the stack at 5000 K, held it at 3200 K for 4.5 ps, cooled it to 1400 K in 9 ps and then to 100 K, and relaxed it. r²SCAN at 500 eV (PAW, Γ point, dipole correction) then relaxed it for up to 12 steps, towards 0.12 eV/Å. Atoms tagged 0 stayed where the potentials put them, and those tagged 2 moved as one body. The undoped stacks' and crystalline oxides' values were calculated beforehand in the DFT code, with the same PAW files. A threshold shift is the vacuum step of a blank, which is the same stack with a layer of HfO₂, less this stack's.", "check_against_measurements": "This method missed its check: for six elements, differences between mean shifts were 0.32 V off, where 0.25 was allowed and predicting no change gives 0.44. That supports a large change's direction, and not its size. The other quantities are unchecked. No measured shift was compared for Lu. No measured shift was compared for Tl.", "limits": "There is no silicon channel, gate metal or fixed charge, and the layer was put at the interface by hand. The potentials have no explicit long-range electrostatics. PET-MAD's energies favour large dipoles more than r²SCAN's do, so it probably exaggerates differences between layers. The slab's free faces can set its gap. The melt's height is fixed by an assumed volume for each oxide, which the added thickness mostly repeats.", "note": "This is one small glass. Its step scatters from glass to glass by 0.6 to 1.2 V, depending on the layer, so only the mean of many is a prediction. A state's shares are as the DFT code divides it among the atoms, and another division would give other shares.", "zero_of_the_shifts": "The blank only adds HfO₂ to HfO₂, which should shift nothing, yet its vacuum step lies 0.26 ± 0.05 V from that of the stack with no layer, for an unknown cause. So the zero of these shifts is unsure by about that much, and those from the blank were mostly more negative than the measured ones.", "threshold_shift_of_all_cells_V": {"mean": -0.872, "standard_error": 0.071, "cells": 125, "mean_from_the_stack_with_no_layer": -0.607}, "r2SCAN": {"vacuum_step_hafnia_less_silica_eV": 0.407, "slab_gap_eV": 2.796, "highest_filled_state_shares": {"O": 0.95, "Si": 0.0, "Hf": 0.05, "Lu": 0.0, "Tl": 0.0}, "lowest_empty_state_shares": {"O": 0.31, "Si": 0.01, "Hf": 0.02, "Lu": 0.03, "Tl": 0.64}, "threshold_shift_V": -2.313, "largest_force_left_eV_per_angstrom": 0.107, "dopants": {"Lu": {"effective_coordination_number": 4.79, "oxygen_bond_angstrom": 2.172, "share_of_its_oxygens_on_Si": 0.2, "share_of_its_oxygens_on_Hf": 0.8}, "Tl": {"effective_coordination_number": 3.01, "oxygen_bond_angstrom": 2.59, "share_of_its_oxygens_on_Si": 0.33, "share_of_its_oxygens_on_Hf": 0.67}}, "Si_O_Si_bridges": 45, "oxygens_on_one_Si": 5, "O_O_bonds": 0}, "structure_from_the_learned_potentials": {"cell_angstrom": [10.5, 10.5, 29.0], "elements": "O O O O O Si O Si O O O O Si O Si O Si O Si O O O O Si O Si Si Si O Si O O O Si O Si Si O Si Si O O Si O O Si O Si O O O O O O O Si Si O O O O Si O O O O O O Si O O Si O Hf O O O O Hf Hf O O Hf O O Hf O O Hf O Hf O O O O O Hf O Hf O O O O O O O Hf O O O Hf Hf Hf O O Hf O Hf Hf O O O Hf Hf Hf O O O O O O Hf Hf Hf O O Hf O O O O O O Hf O Lu Tl O Tl O O Lu Tl Tl O Tl Tl O", "tags": "00010111010101100110000000010110111000000010110111001100010111111011110112222121121122112121222212112222122121122112121222111122211211121111121211111111111111", "positions_angstrom": [[1.98, 3.914, 7.842], [7.871, 2.614, 7.96], [5.545, 5.747, 6.464], [4.644, 7.683, 9.941], [4.013, 0.08, 5.884], [1.04, 1.54, 11.701], [3.835, 2.927, 10.498], [0.511, 4.614, 11.526], [9.98, 6.447, 5.083], [6.709, 4.627, 12.298], [4.756, 4.007, 8.232], [5.145, 0.979, 11.652], [0.583, 4.335, 8.572], [6.573, 9.488, 10.081], [3.88, 8.398, 11.188], [0.914, 9.46, 8.822], [7.845, 2.907, 6.345], [0.436, 3.017, 11.655], [2.097, 10.412, 9.408], [8.814, 4.104, 5.824], [8.344, 1.584, 5.51], [6.611, 7.559, 8.142], [1.002, 4.284, 5.429], [5.262, 9.753, 6.5], [1.362, 9.98, 6.308], [8.335, 0.04, 6.032], [10.143, 5.045, 5.923], [8.687, 1.21, 12.075], [5.351, 8.254, 5.877], [5.493, 4.378, 13.409], [8.315, 2.244, 13.21], [2.798, 0.661, 8.136], [9.554, 5.131, 12.086], [6.118, 10.208, 11.481], [2.534, 1.538, 12.409], [9.176, 7.733, 5.721], [5.084, 4.227, 6.663], [10.095, 8.07, 7.018], [2.203, 3.553, 6.254], [0.196, 9.522, 7.373], [6.27, 3.27, 6.095], [4.989, 9.603, 8.087], [4.005, 2.095, 11.918], [9.394, 0.018, 7.287], [8.603, 1.669, 10.485], [4.778, 2.734, 9.202], [2.123, 1.965, 5.949], [2.721, 6.092, 13.044], [7.572, 10.449, 12.186], [4.604, 3.061, 13.038], [6.756, 10.362, 6.372], [8.835, 9.25, 5.103], [3.011, 7.436, 12.115], [5.104, 9.041, 12.119], [10.26, 2.956, 8.745], [2.582, 0.539, 6.537], [6.294, 7.138, 6.594], [2.999, 9.581, 10.475], [7.734, 7.048, 5.913], [4.294, 5.574, 13.399], [8.169, 4.195, 10.066], [8.014, 5.147, 11.394], [7.663, 6.692, 11.173], [1.96, 4.984, 12.131], [1.343, 1.067, 10.205], [10.331, 5.324, 7.525], [5.667, 1.529, 9.009], [0.668, 5.103, 9.977], [8.711, 2.823, 9.329], [6.24, 4.196, 14.809], [3.7, 4.014, 5.846], [5.711, 8.55, 9.063], [7.055, 10.435, 18.144], [1.884, 7.345, 22.39], [5.382, 0.662, 23.917], [0.134, 0.976, 22.091], [5.381, 3.469, 23.855], [9.2, 6.666, 16.275], [8.885, 2.095, 22.385], [3.657, 8.993, 19.797], [7.233, 5.159, 18.151], [1.882, 0.663, 23.912], [3.674, 3.764, 19.784], [5.419, 7.65, 20.249], [5.386, 8.722, 23.863], [5.385, 7.346, 22.394], [5.398, 10.149, 20.065], [1.91, 2.33, 20.251], [3.635, 10.011, 23.489], [1.959, 7.63, 20.277], [0.136, 10.013, 23.487], [3.639, 2.399, 18.232], [3.634, 0.977, 22.097], [8.884, 5.91, 23.915], [5.379, 5.909, 23.917], [7.138, 8.754, 21.912], [5.376, 1.093, 18.675], [0.134, 6.229, 22.095], [8.839, 1.167, 18.394], [8.789, 1.54, 16.346], [1.882, 5.909, 23.91], [3.634, 6.23, 22.095], [1.88, 3.47, 23.85], [7.133, 6.23, 22.102], [5.433, 4.822, 20.055], [3.627, 3.499, 21.9], [0.131, 4.758, 23.479], [3.631, 10.431, 18.214], [0.134, 8.75, 21.909], [10.1, 3.963, 15.157], [1.943, 6.377, 18.602], [3.63, 4.759, 23.481], [5.383, 2.095, 22.388], [0.191, 10.421, 18.166], [7.006, 2.421, 18.279], [7.135, 10.012, 23.493], [8.9, 2.374, 20.13], [1.883, 2.094, 22.381], [7.156, 9.007, 19.757], [1.887, 8.72, 23.859], [8.882, 3.471, 23.854], [0.129, 3.5, 21.896], [0.311, 5.687, 15.83], [7.188, 3.818, 19.728], [0.104, 9.031, 19.781], [1.884, 10.128, 20.081], [7.132, 3.504, 21.902], [7.134, 0.98, 22.104], [8.886, 8.722, 23.867], [3.63, 7.701, 18.261], [7.247, 7.747, 18.161], [7.132, 4.76, 23.486], [0.142, 3.754, 19.709], [1.894, 1.053, 18.684], [8.84, 7.618, 20.217], [8.889, 0.663, 23.914], [8.894, 6.396, 18.424], [1.856, 4.846, 19.979], [3.67, 5.108, 18.225], [8.986, 4.917, 19.915], [0.256, 2.392, 18.231], [3.642, 8.753, 21.907], [2.003, 6.408, 16.602], [8.885, 7.349, 22.395], [1.651, 6.389, 14.181], [8.171, 3.114, 15.101], [3.045, 8.425, 15.892], [0.17, 5.106, 17.925], [6.815, 7.343, 13.391], [10.273, 0.666, 12.294], [5.321, 2.318, 20.264], [5.448, 6.347, 18.568], [0.587, 1.716, 15.666], [9.152, 8.338, 10.321], [0.186, 7.613, 18.405], [3.514, 3.899, 16.136], [8.162, 9.044, 16.098], [8.867, 10.155, 19.89]]}, "structure_after_r2SCAN": {"cell_angstrom": [10.5, 10.5, 29.0], "elements": "O O O O O Si O Si O O O O Si O Si O Si O Si O O O O Si O Si Si Si O Si O O O Si O Si Si O Si Si O O Si O O Si O Si O O O O O O O Si Si O O O O Si O O O O O O Si O O Si O Hf O O O O Hf Hf O O Hf O O Hf O O Hf O Hf O O O O O Hf O Hf O O O O O O O Hf O O O Hf Hf Hf O O Hf O Hf Hf O O O Hf Hf Hf O O O O O O Hf Hf Hf O O Hf O O O O O O Hf O Lu Tl O Tl O O Lu Tl Tl O Tl Tl O", "tags": "00010111010101100110000000010110111000000010110111001100010111111011110112222121121122112121222212112222122121122112121222111122211211121111121211111111111111", "positions_angstrom": [[1.98, 3.914, 7.842], [7.871, 2.614, 7.96], [5.545, 5.747, 6.464], [4.745, 7.746, 9.956], [4.013, 0.08, 5.884], [1.093, 1.597, 11.72], [3.906, 2.991, 10.535], [0.58, 4.678, 11.5], [9.98, 6.447, 5.083], [6.748, 4.616, 12.059], [4.756, 4.007, 8.232], [5.225, 1.06, 11.667], [0.583, 4.335, 8.572], [6.653, 9.576, 10.077], [3.978, 8.503, 11.164], [0.914, 9.46, 8.822], [7.845, 2.907, 6.345], [0.534, 3.087, 11.645], [2.098, 10.431, 9.412], [8.814, 4.104, 5.824], [8.344, 1.584, 5.51], [6.611, 7.559, 8.142], [1.002, 4.284, 5.429], [5.262, 9.753, 6.5], [1.362, 9.98, 6.308], [8.335, 0.04, 6.032], [10.143, 5.045, 5.923], [8.719, 1.395, 12.166], [5.351, 8.254, 5.877], [5.609, 4.498, 13.244], [8.412, 2.438, 13.314], [2.798, 0.661, 8.136], [9.608, 5.187, 12.009], [6.201, 10.285, 11.492], [2.602, 1.59, 12.406], [9.176, 7.733, 5.721], [5.084, 4.227, 6.663], [10.095, 8.07, 7.018], [2.203, 3.553, 6.254], [0.196, 9.522, 7.373], [6.27, 3.27, 6.095], [4.989, 9.603, 8.087], [4.08, 2.16, 11.958], [9.394, 0.018, 7.287], [8.584, 1.855, 10.568], [4.803, 2.756, 9.224], [2.123, 1.965, 5.949], [2.862, 6.194, 12.895], [7.633, 10.595, 12.224], [4.698, 3.146, 13.063], [6.756, 10.362, 6.372], [8.835, 9.25, 5.103], [3.023, 7.54, 11.978], [5.182, 9.124, 12.121], [10.26, 2.956, 8.745], [2.582, 0.539, 6.537], [6.294, 7.138, 6.594], [3.08, 9.664, 10.438], [7.734, 7.048, 5.913], [4.438, 5.699, 13.137], [8.244, 4.359, 9.92], [8.075, 5.251, 11.294], [7.764, 6.814, 11.205], [2.032, 5.067, 12.071], [1.342, 1.071, 10.227], [10.331, 5.324, 7.525], [5.642, 1.526, 8.973], [0.725, 5.136, 9.943], [8.709, 2.903, 9.326], [6.405, 4.549, 14.632], [3.7, 4.014, 5.846], [5.796, 8.609, 9.073], [7.688, 11.253, 17.989], [2.538, 8.21, 22.189], [6.036, 1.527, 23.717], [0.788, 1.84, 21.891], [6.034, 4.334, 23.655], [9.745, 7.488, 16.125], [9.539, 2.96, 22.184], [4.305, 9.838, 19.598], [7.844, 5.99, 17.939], [2.536, 1.527, 23.712], [4.305, 4.631, 19.592], [6.044, 8.515, 20.04], [6.039, 9.587, 23.663], [6.039, 8.211, 22.194], [6.026, 11.019, 19.883], [2.546, 3.194, 20.049], [4.289, 10.876, 23.289], [2.608, 8.486, 20.055], [0.789, 10.878, 23.287], [4.282, 3.24, 18.064], [4.287, 1.842, 21.897], [9.538, 6.775, 23.714], [6.033, 6.774, 23.717], [7.792, 9.619, 21.712], [6.022, 1.932, 18.472], [0.787, 7.094, 21.895], [9.54, 1.919, 18.247], [9.405, 1.929, 16.179], [2.536, 6.774, 23.71], [4.287, 7.094, 21.894], [2.534, 4.334, 23.65], [7.787, 7.095, 21.902], [6.062, 5.673, 19.844], [4.281, 4.364, 21.7], [0.785, 5.623, 23.279], [4.283, 11.27, 18.01], [0.787, 9.614, 21.709], [10.203, 4.597, 15.194], [2.56, 7.228, 18.376], [4.284, 5.624, 23.281], [6.036, 2.96, 22.188], [0.879, 11.227, 18.001], [7.679, 3.273, 17.902], [7.789, 10.877, 23.293], [9.509, 3.214, 19.911], [2.536, 2.959, 22.181], [7.779, 9.853, 19.591], [2.541, 9.585, 23.658], [9.536, 4.336, 23.653], [0.782, 4.365, 21.696], [0.701, 6.292, 15.762], [7.811, 4.631, 19.491], [0.775, 9.85, 19.601], [2.555, 10.985, 19.914], [7.786, 4.368, 21.702], [7.788, 1.845, 21.903], [9.539, 9.586, 23.666], [4.236, 8.547, 18.02], [7.85, 8.59, 17.987], [7.786, 5.625, 23.286], [0.757, 4.591, 19.525], [2.552, 1.888, 18.52], [9.462, 8.475, 20.028], [9.542, 1.528, 23.714], [9.481, 7.251, 18.276], [2.481, 5.698, 19.753], [4.283, 5.955, 17.991], [9.585, 5.757, 19.744], [0.882, 3.198, 18.025], [4.296, 9.618, 21.707], [2.438, 7.261, 16.37], [9.539, 8.213, 22.194], [1.866, 6.539, 14.063], [8.423, 3.52, 15.215], [3.508, 9.247, 15.738], [0.74, 5.879, 17.79], [7.071, 7.342, 13.689], [10.294, 0.79, 12.333], [6.048, 3.189, 20.025], [6.067, 7.19, 18.371], [1.092, 2.477, 15.461], [9.474, 8.426, 10.873], [0.794, 8.42, 18.242], [3.848, 4.672, 16.037], [8.378, 9.904, 15.862], [9.526, 10.984, 19.71]]}, "run_times": ["melt and quench of 2 cells with the learned potential PET-MAD, 64 runs (158 atoms): 1,978 to 5,809 s each on 4 vCPUs (AMD EPYC, Intel Xeon).", "r²SCAN relaxation, 126 runs (158 atoms): 113 to 1,008 s each on 16 vCPUs (AMD EPYC, Intel Xeon).", "HSE06 single point, 3 runs (158 atoms): 393 to 486 s each on 16 vCPUs (AMD EPYC)."]}